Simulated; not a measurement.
{"formula": "NaGdGeO4", "space_group": "Pnma", "property": "dielectric response", "method": {"name": "r²SCAN finite displacements for the vibrations and the Born charges, by forces and Berry phases, and HSE06 perturbation theory for the electronic permittivity, at 0 K, in its magnetic order", "program": "dft", "known_error": "In our tests of this method on magnetic insulators in which HSE06 gave a value, most of them with a U, the electronic permittivity was typically 5% from the measured one (12 crystals, whose mean errors reached 10%), and the static one typically 7% (15, many measured at room temperature, whose mean errors reached 21%)."}, "notes": ["Perturbation theory here doesn't take r²SCAN with spin, so the electronic permittivity is HSE06's, on the same structure.", "The indices and the reflectance, at normal incidence, hold well below the gap and above the vibrations, and the polarisability is by Clausius and Mossotti's relation. A single permittivity is a mean over directions, and the single index and the reflectance follow from the mean electronic permittivity. The principal indices are listed lowest first, and the birefringence is their spread.", "Tensors have x along a and y in the plane of a and b, and a Born tensor is that of the atom at its site's listed position, with a row for each direction of the field. An element's sites are numbered in the structure's order.", "The listed frequencies are harmonic, at Γ and transverse, with each degenerate set given once. Stability away from Γ wasn't calculated.", "The remaining notes are on the crystal's structure and ground state.", "The gap in r²SCAN is typically 20 to 30% too narrow, by our tests.", "r²SCAN can choose the wrong magnetic order, or give one to a crystal that really has none."], "caution": "The crystal's structure or ground state is in some doubt; see the notes after the results.", "values": {"static_permittivity": 8.74, "electronic_permittivity": 3.0, "ionic_permittivity": 5.74, "refractive_index": 1.73, "principal_refractive_indices": [1.714, 1.726, 1.758], "birefringence": 0.045, "reflectance_below_the_gap": 0.072, "electronic_polarisability_Å3_per_formula_unit": 9.52, "static_permittivity_tensor": [[9.12, 0, 0], [0, 9.77, 0], [0, 0, 7.34]], "electronic_permittivity_tensor": [[3.09, 0, 0], [0, 2.98, 0], [0, 0, 2.94]], "born_charges_e": [{"site": "Na", "mean": 1.07, "tensor": [[1.04, -0.16, 0], [-0.11, 0.99, 0.06], [0.01, 0.04, 1.19]]}, {"site": "Gd", "mean": 3.86, "tensor": [[4.13, 0, 0.14], [0, 4.05, 0], [0.06, 0, 3.4]]}, {"site": "Ge", "mean": 3.11, "tensor": [[3.36, 0, 0.2], [0, 2.99, 0], [-0.17, 0, 2.97]]}, {"site": "O1", "mean": -1.98, "tensor": [[-3.19, 0, -0.09], [0, -1.36, 0], [-0.16, 0, -1.41]]}, {"site": "O2", "mean": -1.89, "tensor": [[-1.91, 0, -0.53], [0, -1.31, 0], [-0.61, 0, -2.43]]}, {"site": "O3", "mean": -2.08, "tensor": [[-1.72, 0.28, -0.34], [0.36, -2.67, -0.4], [-0.41, -0.33, -1.86]]}], "infrared_active_frequencies_cm-1": [112, 113, 120, 132, 148, 150, 167, 169, 187, 192, 198, 220, 224, 233, 243, 263, 271, 283, 283, 294, 316, 356, 365, 385, 411, 414, 445, 498, 641, 725, 725, 760, 767, 778, 832], "permittivity_that_each_adds": [0.0, 0.29, 0.0, 0.07, 0.58, 0.23, 0.31, 0.02, 0.02, 0.0, 0.0, 0.34, 0.36, 0.09, 0.22, 0.17, 0.17, 0.08, 0.1, 0.3, 0.33, 0.38, 0.49, 0.15, 0.0, 0.0, 0.33, 0.1, 0.24, 0.04, 0.14, 0.06, 0.08, 0.01, 0.01], "other_optical_frequencies_cm-1": [60, 67, 84, 104, 106, 107, 130, 130, 131, 151, 157, 166, 169, 175, 178, 190, 198, 203, 221, 242, 248, 270, 274, 275, 298, 319, 347, 352, 362, 364, 387, 402, 410, 415, 438, 447, 528, 639, 640, 642, 697, 700, 753, 772, 777, 791], "highest_polar_longitudinal_frequency_cm-1": 847}, "structure": {"cell": {"a": 11.53, "b": 6.533, "c": 5.291}, "sites": [["Na", "4a", 0, 0, 0], ["Gd", "4c", 0.2218, 0.25, 0.4998], ["Ge", "4c", 0.4047, 0.25, 0.0596], ["O", "4c", 0.0452, 0.25, 0.3179], ["O", "4c", 0.3922, 0.25, 0.7337], ["O", "8d", 0.1707, 0.5442, 0.7099]], "relaxed_in": "r²SCAN", "starting_structure": "a calculated one from the Materials Project"}, "ground_state": {"method": "r²SCAN", "program": "dft", "energy_above_hull_meV_per_atom": 0, "magnetic_order": "antiferromagnetic", "kind_of_order_is_decided_in_this_method": false}, "notes_on_the_results": {"notes": ["Of the 5.74 that the ions add to the mean permittivity, 0.58 comes from the vibration at 148 cm⁻¹ (kinetic energy 37% Na, 23% Gd, 22% Ge and 17% O) and 0.49 from that at 365 cm⁻¹ (96% O). The lowest vibration that adds 0.1 or more is at 113 cm⁻¹ (66% Na, 21% Gd and 12% O), and adds 0.29. The polar vibrations' mean frequency, weighted by what each adds and taken over inverse squares, is 219 cm⁻¹.", "The lowest optical vibration's kinetic energy is 75% Gd, 15% Ge and 10% O, and the highest one's 83% O and 17% Ge.", "The structure's symmetry forbids piezoelectricity.", "For comparison, the crystal was relaxed again and calculated wholly in PBEsol. Its volume there is 0.4% smaller. Its gap on the k-mesh is then 3.52 eV. That gives a mean electronic permittivity of 3.45 and a static one of 9.65, with the lowest vibration at 57 cm⁻¹. That relaxation, and any run in PBEsol with phonons or Berry phases, count in this record's times, but not in its values.", "The remaining notes are on the crystal's structure and ground state.", "The magnetic order is undecided, since the lowest states are too close to rank with confidence.", "The gap depends on the order: in r²SCAN and on the same k-points, another state, with a net moment of 3.5 μB per formula unit, has a gap that is 0.08 eV narrower."]}, "run_times": {"this_property": ["r²SCAN finite-difference Γ-point phonons with their ground state (28 atoms, 24 k-points, spin-polarised): 8.3 min on 16 vCPUs (AMD EPYC).", "r²SCAN single point with Berry-phase polarisation, 26 runs (28 atoms, 40 k-points, spin-polarised): 16 to 53 s each on 16 vCPUs, summing to 11 min.", "HSE06 single point (28 atoms, 8 k-points, spin-polarised): 56 s on 16 vCPUs (Intel Xeon).", "HSE06 DFPT permittivity and Born charges with their ground state (28 atoms, 8 k-points, further k-points of its own for the field's response, spin-polarised): 4.1 min on 32 vCPUs (AMD EPYC).", "PBEsol single point (28 atoms, 24 k-points, spin-polarised): 29 s on 4 vCPUs (AMD EPYC).", "PBEsol single point (28 atoms, 108 k-points, spin-polarised): 24 s on 16 vCPUs (AMD EPYC).", "PBEsol relaxation (28 atoms, 24 k-points, spin-polarised, 6 steps): 19 s on 16 vCPUs (AMD EPYC).", "PBEsol single point with band energies, 2 runs (28 atoms, 108 k-points, spin-polarised): 32 s (bands at 8 k-points) and 42 s (bands at 54 k-points) on 16 vCPUs (AMD EPYC).", "PBEsol DFPT Γ-point phonons, permittivity and Born charges with their ground state (28 atoms, 24 k-points, further k-points of its own for the field's response, spin-polarised): 2.5 min on 16 vCPUs (AMD EPYC).", "Together these used 8.8 vCPU-hours."]}}